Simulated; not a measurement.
{"title": "HF splitting its H–F bond, from starts over LaF and O, on bare hexagonal La₂O₃(0001) (after 1 HF)", "sort": "a cation's further halogenation", "process": "chemical etching, by neutral molecules or atoms in a vacuum, with no ions, light or solvent", "equation": "*LaF + HF(g) → *LaF–F + H (on 1 O)", "notation": "A star marks an atom that is bound to the rest of the solid, a dot a dangling bond, and (g) one molecule or atom in the gas. A cation is written with every halogen that touches it, shared ones included, and without its other anions, so that isn't its valence.", "surface": "bare hexagonal La₂O₃(0001). The surface had already been through *La + *O + HF(g) → *La–F + *O–H. Each earlier step gave the lowest such product that a search found, whatever its barrier.", "molecules": ["HF, hydrogen fluoride"], "series": [{"series": "A molecule parts over two of the surface's atoms (the etchant: HF; the proton's relay: none; the earlier steps: 1 × HF on one cation; the atoms to which its halves are drawn: a cation and O)", "what_changes": "the surface and its site", "here": "bare hexagonal La₂O₃(0001); La and O"}, {"series": "A molecule parts over two of the surface's atoms (the etchant: HF; the proton's relay: none; the surface: bare hexagonal La₂O₃(0001); the atoms to which its halves are drawn: La and O; the earlier steps' gas: HF)", "what_changes": "the number of earlier steps on that atom", "here": "1"}, {"series": "A molecule parts over two of the surface's atoms (the etchant: HX; the proton's relay: none; the surface: bare hexagonal La₂O₃(0001); the earlier steps: 1 × HX on one La; the atoms to which its halves are drawn: La and O)", "what_changes": "the halogen X", "here": "F"}], "method": {"slab": "The slab was cut from the bulk crystal, with 2 layers of five planes, of which the lowest is held. Its back is bare and relaxed. For this record DFT relaxed all but the 45 held atoms of the slab's 92 (La₃₆HO₅₄F), in a periodic cell of 11.79 by 11.79 Å at 120° (1.20 nm²) that is 27.5 Å high. The cell's sides and the held atoms' places were set beforehand, with our DFT code, another plane-wave PAW code.", "dft": "Plane-wave PAW DFT in VASP 6.6.1, with a cutoff of 500 eV, the Γ point alone, Gaussian smearing of 0.01 eV and a dipole correction. Each gas is one molecule in a box, at the same cutoff. The PAW datasets are VASP's F_GW_new, H_GW, La_GW and O_GW_new, whose projectors are applied in real space on slabs. Structures were converged on r²SCAN+rVV10's own forces, to 0.03 eV/Å unless a doubt says otherwise, by our optimiser, in which a learned potential only chooses the next point. Each energy is then a single point from a fresh start, with its total moment held at a whole number. Where a closed shell on a slab had orbitals that polarise easily, or a narrow gap, a start with opposed moments was tried too, and a triplet if that won, if the gap was narrow or, in r²SCAN+rVV10, if one atom had filled and empty levels close together. A molecule with a small gap was tried at other total moments. Other methods began from r²SCAN+rVV10's moments, and on a slab kept an open shell's total. The lowest state is given, and that search can miss a lower one. The values in HSE06-D3(BJ), rev-vdW-DF2 and RPBE are such single points on r²SCAN+rVV10's structures, and not those methods' own minima or saddles. RPBE has no dispersion term, so can put a state that dispersion binds, as it does a large adsorbed molecule, far too high. Short launches in RPBE start each run, seed its spins, and print the charges of r²SCAN+rVV10's orbitals, which they then hold still. Their energies and forces, of which VASP can warn, aren't used. HSE06's exact exchange is on VASP's coarser grid (PRECFOCK = Fast), which by an estimate puts about 1% of such cases off by 0.02 to 0.05 eV, or over 10% of a small value.", "search": "Paths were searched with the potential PET-MAD (PET-MAD-S 1.6, learned from r²SCAN without spin), with D3(BJ) added. From 5 choices of reacting atoms it relaxed 80 poses with the bonds half made, tried to climb from 16 of them to saddles, and drove the bonds from 10 other starts, and found 10 paths, repeats included. One of the lowest paths was then tried in DFT. A lower path, or another reaction altogether, may exist. Any barrier between the gas and the path's start wasn't searched for in DFT. Beside those counts, a second search from 37 new starts, with another learned potential, offered DFT no further path.", "zero_point_terms": "They are harmonic, from the vibrations of 6 atoms at and around the reacting bonds, with all the others held. DFT's are from central differences of 0.03 Å, which soften the turning of an X–H, so that a free H₂'s or HF's reads up to about 200i cm⁻¹. "}, "known_errors": ["This sort of step hasn't been checked against measurements. Where 17 saddles from the same search were set against experiments, mostly for small molecules on silicon and metals, r²SCAN+rVV10's energy from the gas was off by 0.38 eV on average (70% of their mean size), and too low in 16. These checks, and any counts of repeated searches, are from calculations in our DFT code, another code. The quickest 26 of 28 steps that were searched afresh in both codes had the same sort of outcome, though in one a search found only a part of the path. Their r²SCAN+rVV10 barriers and other energies differed by a mean 0.018 eV (under 2%), and by at most 0.05 eV but for two reaction energies (0.13 and 0.28 eV), whose searches probably found different products. The other 2 weren't compared.", "In a random 44 steps with a whole barrier, a harder search from another seed moved that by a mean 0.04 eV (3%), and lowered no highest saddle by over 0.05 eV, but in two it found only a barrier 0.3 or 0.5 eV (5 or 48%) higher. Of eight with a partial or stray path, it lowered one by 1.05 eV (75% of those barriers' mean). Of 11 with no barrier, it gave a saddle in one. ", "Energies are electronic ones, extrapolated to no smearing, with no zero-point, thermal or entropy terms and no spin–orbit coupling. They hold for this slab and coverage, and the slab's size wasn't varied for this case.", "A surface that earlier steps prepared may not be in its lowest form. "], "reacting_bonds": {"mechanism_searched": "The molecule's F goes to La. Its H is drawn towards O, but may end elsewhere.", "site_and_mechanism": "over two bonded atoms", "bonds_to_form": ["La73–F93"], "bonds_to_break": ["F93–H94"], "pairs_that_the_search_drew_together": ["O84–H94"], "bonds_free_to_break_or_stay": ["La73–O84"]}, "outcome": "No barrier was found along this path. DFT followed it downhill to the reacted state. It starts 0.20 eV below the reactants apart, with the gas's nearest atom 2.7 Å from one of the surface's.", "values": [{"quantity": "barrier from the path's start to its end", "definition": "No saddle was found, in r²SCAN+rVV10. The other methods didn't test that.", "eV": {"r²SCAN+rVV10": 0.0}}, {"quantity": "reaction energy", "definition": "The energy of the path's end less that of the reactants apart. It's negative where the step releases energy. The product is the minimum in which this path ends, and may not be the lowest.", "eV": {"r²SCAN+rVV10": -1.67, "HSE06-D3(BJ)": -1.66, "rev-vdW-DF2": -1.49, "RPBE": -1.12}, "agreement": "The slab's 3 methods with dispersion agree on the sign, and span 0.18 eV, or 11% of r²SCAN+rVV10's value. RPBE, without dispersion, has the same sign as r²SCAN+rVV10.", "zero_point_term_to_add_eV": {"r²SCAN+rVV10": 0.1}}, {"quantity": "reaction energy to the lowest product found", "definition": "The energy of the same bond's splitting, to the lowest product of a separate search over sites and conformers, which a learned potential proposed and DFT relaxed. No path to that product was calculated. This case's series take this value. Its route or site: over two bonded atoms. In it La73 is bonded to O82, F91, F93, O67, O85, O84, O64 and O68; O84 is bonded to H94, La75, La81 and La73; F93 is bonded to La73, La79 and La81; H94 is bonded to O84.", "eV": {"r²SCAN+rVV10": -2.13, "HSE06-D3(BJ)": -2.05, "rev-vdW-DF2": -1.92, "RPBE": -1.6}, "agreement": "The slab's 3 methods with dispersion agree on the sign, and span 0.21 eV, or 10% of r²SCAN+rVV10's value. RPBE, without dispersion, has the same sign as r²SCAN+rVV10."}], "states": {"about": "All of these are r²SCAN+rVV10's, unless a key names another method. An atom's number is its place in the cell, and a bonded neighbour is any atom within about 1.3 times the sum of the covalent radii, which at a saddle can be a mere contact. Energies count from the surface before the step, with any arriving gas far away. Stiff vibrations are the harmonic ones above 1300 cm⁻¹, of the atoms around the reacting bonds alone. A slab's gap and edges are those of the whole thin slab at its k-points, surface states and underside included, so they aren't the material's own. Where a molecule has no bound empty level, its LUMO is a state of its box. The dipole is the whole cell's, and is positive where its positive end is on top. Bader's charges are from VASP's smooth valence density, in basins that critic2 found, and in tests lay up to 0.23 e from those of our DFT code (about 6% of Si's, and 10% of H's). ", "in_order": [{"state": "the surface before the step", "is": "a minimum", "lengths_Å": {"La73–O84": 2.34}, "bonded_neighbours_Å": {"La73": "O84 2.34, O82 2.35, O67 2.52, O85 2.63, O68 2.80, O64 2.91, F91 2.48", "O84": "La73 2.34, La81 2.36, La75 2.38"}, "bader_charges_e": {"La73": 2.12, "O84": -1.38}, "gap_eV": {"r²SCAN+rVV10": 4.29, "HSE06-D3(BJ)": 5.13}, "band_edges_from_the_vacuum_eV": {"r²SCAN+rVV10": {"highest_filled": -5.61, "lowest_empty": -1.33}, "HSE06-D3(BJ)": {"highest_filled": -6.24, "lowest_empty": -1.11}}, "dipole_e_Å": 0.04}, {"state": "the arriving gas", "is": "a molecule of HF", "lengths_Å": {"F93–H94": 0.92}, "stiff_vibrations_per_cm": [4055], "bonded_neighbours_Å": {"F93": "H94 0.92", "H94": "F93 0.92"}, "bader_charges_e": {"F93": -0.77, "H94": 0.77}, "homo_lumo_gap_eV": {"r²SCAN+rVV10": 9.72, "HSE06-D3(BJ)": 10.73}}, {"state": "the path's start", "is": "no minimum, but the point from which DFT's free relaxation began, as the potential's search placed it", "energy_eV": -0.2, "lengths_Å": {"La73–F93": 4.32, "F93–H94": 0.93, "O84–H94": 2.68, "La73–O84": 2.36}}, {"state": "the path's end", "is": "a minimum", "energy_eV": -1.67, "lengths_Å": {"La73–F93": 2.26, "F93–H94": 1.72, "O84–H94": 0.98, "La73–O84": 2.68}, "stiff_vibrations_per_cm": [3433], "bonded_neighbours_Å": {"La73": "F93 2.26, F91 2.48, O82 2.33, O67 2.60, O85 2.66, O84 2.68, O68 2.75, O64 2.98", "O84": "H94 0.98, La81 2.45, La75 2.49, La73 2.68", "F93": "La73 2.26", "H94": "O84 0.98"}, "bader_charges_e": {"La73": 2.16, "O84": -1.42, "F93": -0.79, "H94": 0.67, "sum over the atoms from the gas": -0.13}, "gap_eV": {"r²SCAN+rVV10": 4.3, "HSE06-D3(BJ)": 5.26}, "dipole_e_Å": -0.29}]}, "structures": {"about": "Positions in Å of the reacting groups and the atoms that hold them, with the vacuum along +z. The minima and saddles are r²SCAN+rVV10's. The slab is periodic in its plane, so two bonded atoms may be printed a cell apart.", "the path's start": "O64 0.08 -0.31 14.15; O67 3.78 0.21 14.33; O68 2.28 3.53 14.21; La73 1.95 1.15 15.74; La75 3.87 -2.29 15.77; La81 0.03 -2.24 15.72; O82 -0.11 2.25 15.42; O84 1.95 -1.07 16.56; O85 4.16 2.19 16.77; F91 1.76 3.19 17.12; F93 1.97 0.04 19.92; H94 1.93 -0.51 19.17", "the path's end": "O64 0.04 -0.33 14.15; O67 3.81 0.15 14.32; O68 2.29 3.45 14.19; La73 1.97 1.25 15.80; La75 3.99 -2.38 15.68; La81 -0.09 -2.32 15.66; O82 -0.11 2.25 15.45; O84 1.94 -1.32 16.59; O85 4.22 2.28 16.75; F91 1.80 3.40 17.01; F93 2.33 0.78 17.98; H94 2.06 -0.83 17.43"}, "run_times": ["search for the lowest product with the learned potential PET-MAD and D3(BJ), 2 runs (92 to 94 atoms): 365 to 460 s each on 16 vCPUs (AMD EPYC).", "r²SCAN+rVV10 relaxation in VASP, with the learned potential PET-MAD choosing the steps, 6 runs (90 to 94 atoms): 631 to 2,382 s each on 32 vCPUs (AMD EPYC, Intel Xeon).", "r²SCAN+rVV10 single point in VASP, after a rough start in RPBE, 8 runs (90 to 94 atoms): 387 to 1,715 s each on 32 vCPUs (AMD EPYC, Intel Xeon).", "r²SCAN+rVV10 relaxation of a molecule in VASP, with the learned potential PET-MAD choosing the steps (2 atoms): 112 s on 8 vCPUs (AMD EPYC).", "r²SCAN+rVV10 single point of a molecule in VASP, after a rough start in RPBE (2 atoms): 94 s on 8 vCPUs (AMD EPYC).", "relaxations with the learned potential PET-MAD and D3(BJ) (92 atoms): 169 s on 8 vCPUs (Intel Xeon).", "search for the step's paths with the learned potential PET-MAD and D3(BJ) (94 atoms): 545 s on 16 vCPUs (Intel Xeon).", "starts for a second search with the learned potential PET-MAD and D3(BJ) (94 atoms): 277 s on 8 vCPUs (Intel Xeon).", "searches for saddles and their ends with a learned potential, and not DFT (94 atoms): 61 s on one shared H100.", "r²SCAN+rVV10 search for saddles and their ends in VASP, with the learned potential PET-MAD choosing the steps (94 atoms): 4,151 s on 32 vCPUs (AMD EPYC).", "rev-vdW-DF2 single point in VASP, after a rough start in RPBE, 3 runs (92 to 94 atoms): 736 to 1,044 s each on 16 vCPUs (AMD EPYC, Intel Xeon).", "RPBE single point in VASP, after a rough start in RPBE, 3 runs (92 to 94 atoms): 476 to 615 s each on 16 vCPUs (AMD EPYC, Intel Xeon).", "HSE06-D3(BJ) single point in VASP, after a rough start in RPBE, 3 runs (92 to 94 atoms): 1,258 to 1,742 s each on 32 vCPUs (AMD EPYC, Intel Xeon).", "rev-vdW-DF2 single point of a molecule in VASP, after a rough start in RPBE (2 atoms): 34 s on 8 vCPUs (AMD EPYC).", "RPBE single point of a molecule in VASP, after a rough start in RPBE (2 atoms): 20 s on 8 vCPUs (AMD EPYC).", "HSE06-D3(BJ) single point of a molecule in VASP, after a rough start in RPBE (2 atoms): 30 s on 8 vCPUs (AMD EPYC).", "r²SCAN+rVV10 force constants by finite differences in VASP, 2 runs (92 to 94 atoms): 5,064 to 5,759 s each on 32 vCPUs (AMD EPYC, Intel Xeon).", "r²SCAN+rVV10 force constants by finite differences in VASP (2 atoms): 263 s on 8 vCPUs (AMD EPYC)."]}